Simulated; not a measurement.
{"fragment": "SiH3", "formula": "SiH3", "covered_by": "Si*, 18 in the cell, or 15.6 a nm²", "face": "NiSi₂(111)", "about": "Part of a network of reactions for the thermal atomic layer deposition of NiSi2 on itself. The slab was cut from the crystal at rev-vdW-DF2's lattice (a = 5.437 Å), and is 10.9 Å thick, with its lowest 50% of atoms held and Si outermost. In rev-vdW-DF2 it had the lowest surface energy of 18 endings of 9 low-index faces that aren't polar, each in its smallest cell, at chemical potentials midway between those of the film's equilibria with its two neighbouring solids. In rev-vdW-DF2's tests of this slab with Cl, CO and an adatom, a finer k-mesh than the energies' moved an energy of adsorption by up to 0.02 eV (2.5%), a wider cell (where the site was the same) by 0.009 eV (1.1%), and more held layers by 0.01 eV (1.2%), where the percentages are of those energies' mean size.", "method": "Plane-wave PAW DFT in our DFT code. rev-vdW-DF2 made the structures and vibrations, from starts that learned potentials proposed, and r²SCAN+rVV10, optB88-vdW and RPBE are single points on those structures. optB88-vdW is close kin to rev-vdW-DF2, so their agreement shows little. RPBE has no dispersion, so it binds large fragments too weakly, to the slab and to each other. A star marks what is adsorbed. Energies are electronic, with no zero-point energy unless they say so. PET-MAD ran with D3 dispersion. The slab is Ni36Si72, with its lowest 54 atoms held, in a cell of 1.15 nm² by 30 Å, with a dipole correction. Its k-mesh is 2×2 shifted for structures and 3×3 shifted for energies, which are extrapolated from a Gaussian smearing of 0.2 eV. Each energy had a search for lower electronic states. rev-vdW-DF2's also tested for a magnet, and the other methods have spin only where it found one. In a bond or a structure the slab's atoms are marked (s) and the layer's (l), and z is from the slab's highest atom under the layer alone. Atoms count as bonded within 1.22 times the sum of their covalent radii plus 0.1 Å, and hollows of different stacking aren't told apart. Wavenumbers are with the slab held still, so by the reduced mass the stretch of a bond to one of its atoms is too low, by up to about half where that atom is much the lighter. The layer is held still too, so the stretch of a heavy atom's bond to one of its light atoms can be several times too low. The layer serves as the surface. Its atoms stay near their places in the lowest arrangement found in which all touch the slab, and none of the slab's moves by over about 1.8 Å. Each energy is taken against that layer alone. Whatever the equation names is added to the whole layer. Whether such a layer would form, or last at a process's temperature, isn't tested here.", "the_layer_alone_in_rev-vdW-DF2": {"copies_by_their_bonds": {"Si to 1 Ni and 3 Si": 9, "Si to 1 Si": 9}, "contacts_of_bonding_length_between_copies": {"Si–Si": 27}}, "known_errors": ["Against 9 binding energies of H, O and small molecules on Ru, Rh and Ir, derived from measurements, the mean absolute error was 0.33 eV (29% of the mean size) in rev-vdW-DF2, 0.49 (43%) in r²SCAN+rVV10, 0.33 (29%) in optB88-vdW and 0.29 (25%) in RPBE. In rev-vdW-DF2, all of them were too strong. RPBE's error is mostly that of NH₃ and two alkanes, which it binds too weakly or not at all. In rev-vdW-DF2, 7 differences between them of over 0.2 eV (0.61 on average) were 25% off, and 100% had the right sign. So rev-vdW-DF2 missed our pass mark (0.2 eV and 25%, with differences under 50% off and 85% right in sign). Trends between faces are barely tested. No measured case had a halogen, a precursor or a large ligand, or was on Mo or a compound.", "That check is of clean faces. Among spectators only two values were checked, water's binding among O on Ru and CO's barrier to burning among O on Rh (with 0.44 of a layer, against the measured 0.5), and the mean absolute error was 0.18 eV (20% of the mean size) in rev-vdW-DF2, 0.33 (37%) in r²SCAN+rVV10, 0.18 (21%) in optB88-vdW and 0.27 (30%) in RPBE. These are too few for a pass.", "A lower arrangement may exist. A fragment that is no step's reactant has seldom had such a start.", "Of 161 random states and tops on covered faces, a search twice as long from another seed found one lower by over 0.1 eV for 29 (18%), by 1.12 eV at most, and only a higher one for 25. It found one for 1 of the 2 that had none.", "In 14 random cases with no spin in the narrower cells, VASP's r²SCAN+rVV10 gave the saddles' heights over their two ends within 0.008 eV of this program's on average (1.0% of their mean size), and 0.04 eV at worst."], "search": "The learned potential PET-MAD relaxed 32 starts, and then 16 changes to the lowest. Another learned potential relaxed the lowest again, with more starts. DFT relaxed 2 of the proposed structures.", "reaction": "SiH4(g) → SiH3* + 0.5 H2(g)", "its_energy_eV": {"covered": {"rev-vdW-DF2": -0.94, "r²SCAN+rVV10": -1.04, "optB88-vdW": -1.15, "RPBE": -0.67, "range": "0.48 eV, 51% of their mean size (0.21 eV without RPBE)", "signs": "agree"}, "clean": {"rev-vdW-DF2": -0.65, "r²SCAN+rVV10": -0.75, "optB88-vdW": -0.67, "RPBE": -0.29}}, "rise_from_the_clean_face_eV": {"rev-vdW-DF2": -0.29, "r²SCAN+rVV10": -0.29, "optB88-vdW": -0.48, "RPBE": -0.38, "range": "0.19 eV, 53% of their mean size (0.19 eV without RPBE)", "signs": "agree"}, "in_rev-vdW-DF2": {"bonded": "Si to 1 Si", "bonded_on_the_clean_face": "Si to 1 Si", "bonds_to_the_slab_Å": {"Si1–Si(l)": [2.35]}, "own_bonds_Å": {"Si1–H2": 1.49, "Si1–H3": 1.49, "Si1–H4": 1.49}, "bader_charge_e": 0.12, "bader_charges_e": {"Si1": 2.04, "H2": -0.64, "H3": -0.64, "H4": -0.64}, "work_function_eV": {"the_layer_alone": 4.77, "with_it": 4.44}, "wavenumbers_cm-1": "50 53 89 286 484 485 829 905 906 2141 2159 2160", "structure_Å": "Si1 0.00 0.00 5.42; H2 -0.06 -1.41 5.91; H3 1.25 0.65 5.91; H4 -1.19 0.76 5.91; Si(l) 0.00 0.00 3.07"}, "notes_on_the_results": {"doubts": ["SiH3* moves an atom of the slab or the layer by 1.41 Å, so it doesn't simply lie on the face as that was cut."]}, "run_times": ["a search for a fragment's layers with the learned potential PET-MAD (129 atoms): 3,088 s on 16 vCPUs (AMD EPYC).", "anneals by molecular dynamics, and relaxations with a learned potential, and not DFT (126 atoms): 99 s on one shared H100.", "relaxations with a learned potential, and not DFT, 2 runs (126 to 130 atoms): 1 to 10 s each on one shared H100.", "rev-vdW-DF2 relaxation of a slab in our DFT code, 4 runs (126 to 130 atoms): 89 to 184 s each on 16 vCPUs (AMD EPYC, Intel Xeon).", "rev-vdW-DF2 single point on a slab in our DFT code, with a search for lower electronic states, 4 runs (126 to 130 atoms): 62 to 544 s each on 16 vCPUs (AMD EPYC, Intel Xeon).", "a search for a fragment's poses with the learned potential PET-MAD (130 atoms): 208 s on 16 vCPUs (AMD EPYC).", "r²SCAN+rVV10 single point on a slab in our DFT code, with a search for lower electronic states, 2 runs (126 to 130 atoms): 329 to 443 s each on 16 vCPUs (Intel Xeon).", "optB88-vdW single point on a slab in our DFT code, with a search for lower electronic states, 2 runs (126 to 130 atoms): 143 to 145 s each on 16 vCPUs (Intel Xeon).", "RPBE single point on a slab in our DFT code, with a search for lower electronic states, 2 runs (126 to 130 atoms): 53 to 72 s each on 16 vCPUs (AMD EPYC, Intel Xeon).", "rev-vdW-DF2 force constants of an adsorbate by finite differences in our DFT code (130 atoms): 600 s on 16 vCPUs (Intel Xeon)."]}